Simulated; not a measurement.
{"formula": "SrB4O7", "space_group": "Pmn2_1", "property": "relaxed structure and ground state", "method": {"name": "r²SCAN", "program": "VASP 6.6.1", "in_general": "The crystal is relaxed with density functional theory in VASP, a plane-wave PAW code, using r²SCAN, a meta-GGA functional, with spin. DFT starts from a learned potential's guess (PET-MAD or PET-OMat) where that lies near the starting structure, and from the starting structure too where the guess goes far. A few collinear magnetic orders are tried wherever a moment survives, and the relaxation keeps the starting symmetry unless such an order lowers it. All this is at 0 K, for perfectly ordered crystals, without zero-point energy, spin–orbit coupling, a Hubbard U or long-range dispersion forces. VASP gives the energies, forces and stresses, and our own optimiser moves the atoms and the cell, with the stress corrected for the finite cutoff."}, "structure": {"cell": {"a": 10.715, "b": 4.429, "c": 4.24}, "sites": [["Sr", "2a", 0, 0.2116, 0], ["B", "4b", 0.1216, 0.6736, 0.4712], ["B", "4b", 0.249, 0.8213, 0.9964], ["O", "2a", 0, 0.772, 0.5773], ["O", "4b", 0.1355, 0.7261, 0.1351], ["O", "4b", 0.1413, 0.3567, 0.5429], ["O", "4b", 0.2225, 0.8677, 0.6389]], "relaxed_in": "r²SCAN", "starting_structure": "a measured one from the Crystallography Open Database", "before_relaxation": {"space_group": "Pmn2_1", "cell": {"a": 10.724, "b": 4.447, "c": 4.239}, "sites": [["Sr", "2a", 0, 0.212, 0], ["B", "4b", 0.122, 0.674, 0.469], ["B", "4b", 0.249, 0.821, 0.995], ["O", "2a", 0, 0.774, 0.576], ["O", "4b", 0.135, 0.726, 0.132], ["O", "4b", 0.141, 0.357, 0.541], ["O", "4b", 0.223, 0.868, 0.636]]}}, "values": {"volume_Å3_per_atom": 8.38, "density_g_per_cm3": 4.01, "formation_energy_eV_per_atom": -2.809, "cohesive_energy_eV_per_atom": 6.65, "band_gap_eV": 8.02, "least_direct_gap_eV": 8.39, "magnetic_order": "none"}, "measured": ["Measured at an unlisted temperature: a = 10.724 Å, b = 4.447 Å and c = 4.239 Å (Gaodeng Xuexiao Huaxue Xuebao 22, 154, 2001; COD 1532016). The relaxed volume is 0.5% smaller. In the measured cell, the relaxed fractional coordinates put every atom within 0.01 Å of its measured place."], "notes_on_the_results": {"notes": ["Relaxed SrB₄O₇: space group Pmn2_1, 24 atoms in the primitive cell, 8.38 Å³ per atom, 4.01 g/cm³", "Neighbours: Sr has 15 O at 2.54 to 3.22 Å [1 more O at 3.49 Å]. B1 and B2 have 4 O at 1.42 to 1.56 Å. O1 has 2 B at 1.45 Å (129° apart) and 3 Sr (1 at 2.65, 1 at 3.06 and 1 at 3.13 Å). O2 and O3 have 2 B at 1.42 to 1.45 Å (123 to 129° apart) and 2 Sr at 2.54 to 2.83 Å. O4 has 3 B (1 at 1.53, 1 at 1.55 and 1 at 1.56 Å) and 1 Sr at 3.05 Å. The shortest Sr–B distance is 3.14 Å.", "Formation energy: −2.809 eV per atom, from fcc Sr (space group Fm-3m, ferromagnetic in r²SCAN, unlike the real metal; the moments lower it by about 8 meV per atom), α-rhombohedral B (space group R-3m) and O₂ molecules.", "Cohesive energy: 6.65 eV per atom, from free atoms. The elements' own are Sr 1.79, B 6.16, O 2.81.", "Magnetism: no moments survive from a start with parallel spins.", "Band gap (r²SCAN): 8.02 eV, indirect, from a point near k = (0.06, 0.5, 0.42) to Γ. The least direct gap is 8.39 eV, at Γ. Here k is in the reciprocal axes of the conventional cell."]}, "run_times": {"this_calculation": ["VASP, r²SCAN single point, 2 runs (24 atoms): 2.7 min (24 k-points, spin-polarised, light settings) and 3.1 min (100 k-points) on 4 vCPUs (AMD EPYC).", "The learned potential PET-OMat, finite-difference Hessian to precondition DFT's relaxation (24 atoms): 12 s on 4 vCPUs (AMD EPYC).", "VASP, r²SCAN relaxation (24 atoms, 24 k-points, 2 steps): 3.2 min on 4 vCPUs (AMD EPYC).", "VASP, r²SCAN single point with band energies (24 atoms, 60 k-points, bands at 126 k-points): 4.7 min on 16 vCPUs (AMD EPYC).", "Together these used 1.9 vCPU-hours."]}}